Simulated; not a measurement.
{"formula": "K2CdSeS", "space_group": "P2_1/m", "property": "band gap", "method": {"name": "HSE06, without phonons or spin–orbit coupling, but for the values that name the coupling", "program": "dft", "known_error": "In our tests on 150 semiconductors to which it gave 1 to 4 eV, HSE06 missed the measured gap by 0.3 eV on average, and was up to about 1 eV too narrow in ionic ones."}, "caution": "The crystal's structure or ground state is in some doubt; see the notes after the results.", "structure": {"cell": {"a": 7.253, "b": 4.507, "c": 9.274, "beta": 96.44}, "sites": [["K", "2e", 0.12, 0.25, 0.3553], ["K", "2e", 0.2364, 0.25, 0.927], ["Cd", "2e", 0.5315, 0.25, 0.6539], ["Se", "2e", 0.6793, 0.25, 0.3855], ["S", "2e", 0.7844, 0.25, 0.851]], "relaxed_in": "r²SCAN+rVV10", "starting_structure": "a calculated one from the Alexandria database"}, "values": {"band_gap_eV": 2.46, "gap_type": "direct", "valence_top_at": "Γ", "conduction_bottom_at": "Γ", "least_direct_gap_eV": 2.46, "band_gap_with_spin_orbit_eV": 2.46}, "ground_state": {"method": "r²SCAN+rVV10", "program": "dft", "energy_above_hull_meV_per_atom": 48, "band_gap_eV": 1.89, "magnetic_order": "none"}, "notes_on_the_results": {"notes": ["Spin–orbit coupling doesn't change the gap in r²SCAN on this structure, and so is taken not to change HSE06's.", "The remaining notes are on the crystal's structure and ground state.", "The crystal's relaxation moved far from the starting structure."]}, "run_times": {"this_property": ["HSE06 single point with band energies (10 atoms, 36 k-points, bands at 4 k-points): 21 s on 16 vCPUs (Intel Xeon).", "r²SCAN single point, 2 runs (10 atoms): 9 s (36 k-points) and 24 s (120 k-points) on 4 vCPUs (Intel Xeon).", "r²SCAN single point with band energies (10 atoms, 36 k-points, bands at 92 k-points): 12 s on 16 vCPUs (Intel Xeon).", "r²SCAN single point with band energies (10 atoms, 36 k-points, bands at 5 k-points): 8 s on 4 vCPUs (Intel Xeon).", "r²SCAN+SOC single point with band energies (10 atoms, 36 k-points, with a search for the band edges over many further k-points): 16 s on 16 vCPUs (Intel Xeon).", "Together these used 16 vCPU-minutes.", "Of these, the runs added for a study of the band edges with spin–orbit coupling (methods run: r²SCAN, r²SCAN+SOC) used 10 vCPU-minutes.", "A calculation may also rest on runs that weren't added for it."]}}